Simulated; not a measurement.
{"formula": "Sb2Se3", "space_group": "P2_1/m", "property": "band gap", "method": {"name": "HSE06, without phonons or spin–orbit coupling, but for the values that name the coupling", "program": "dft"}, "notes": ["The change that spin–orbit coupling makes to the gap is from HSE06 made self-consistent with it.", "In our tests on 16 gaps under 4 eV, HSE06 with the coupling was 0.2 eV narrower than measured on average, and it can be 1 eV narrower in an ionic crystal.", "Coordinates of k are in the reciprocal axes of the conventional cell."], "caution": "The crystal's structure or ground state is in some doubt; see the notes after the results.", "structure": {"cell": {"a": 6.317, "b": 3.997, "c": 11.278, "beta": 97.17}, "sites": [["Sb", "2e", 0.18, 0.25, 0.1252], ["Sb", "2e", 0.2367, 0.25, 0.4706], ["Se", "2e", 0.5888, 0.25, 0.3703], ["Se", "2e", 0.7721, 0.25, 0.0504], ["Se", "2e", 0.9334, 0.25, 0.7043]], "relaxed_in": "r²SCAN+rVV10", "starting_structure": "a calculated one from the Open Quantum Materials Database"}, "values": {"band_gap_eV": 0.5, "gap_type": "indirect", "valence_top_at": "Γ", "conduction_bottom_at": "zone-boundary point k = (0.5, 0, −0.5)", "least_direct_gap_eV": 0.77, "least_direct_gap_at": "Γ", "band_gap_with_spin_orbit_eV": 0.4, "least_direct_gap_with_spin_orbit_eV": 0.66}, "measured": ["Measured on Sb2Se3 (orthorhombic, Pnma): band gap 1.2 eV (0 K, approximate).", "Measured on Sb2Se3 (orthorhombic, Pnma): band gap 1.2 eV.", "Measured on Sb2Se3 (Pnma): smallest direct gap 1.22 eV.", "Measured on Sb2Se3 (phase not stated): smallest direct gap 1.17 eV (polycrystal, stoichiometric)."], "ground_state": {"method": "r²SCAN+rVV10", "program": "dft", "energy_above_hull_meV_per_atom": 43, "band_gap_eV": 0.32, "band_gap_with_spin_orbit_eV": 0.23, "magnetic_order": "none"}, "notes_on_the_results": {"notes": ["The remaining notes are on the crystal's structure and ground state.", "The crystal's relaxation moved far from the starting structure.", "The crystal lies 43 meV per atom above another structure of this formula, a measured one (COD 1537807) in space group Pnma, whose strongest bonds, judged by their lengths, form chains."], "on_the_method": {"known_error": "In our tests on 27 semiconductors to which it gave under 1 eV, HSE06 missed the measured gap by 0.2 eV on average."}}, "run_times": {"this_property": ["HSE06 single point with band energies, 2 runs (10 atoms): 15 s (18 k-points, bands at 1 k-point) and 42 s (70 k-points, bands at 7 k-points) on 16 vCPUs (AMD EPYC).", "HSE06+SOC single point with band energies (10 atoms, 18 k-points, bands at 1 k-point): 79 s on 32 vCPUs (AMD EPYC).", "Together these used 57 vCPU-minutes."]}}